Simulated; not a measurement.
{"material": "amorphous Hf₀.₇Si₀.₃O₂ on Ge", "family": "amorphous insulators on silicon, germanium and other cubic channels", "design": {"channel": "Ge", "host": "Hf", "guest": "Si", "share": 0.3, "nitrogen": 0}, "what": "one cell of amorphous Hf₀.₇Si₀.₃O₂", "formula": "Hf24O68Si10", "method": "Quenched from the melt with the learned potential PET-MAD, which also gave the vibrations, and relaxed with its cell in r²SCAN (our DFT code). The gap with vibrations is from one snapshot, so its difference from the gap at rest is noisy. A gap is at Γ. It passes over one filled level for every 20 anions, and up to as many empty ones that are spread over fewer than ten atoms. The optical permittivity is from r²SCAN in VASP.", "check_against_measurements": {"summary": "This method failed its check, against internal photoemission from one group on 12 channels and photoemission from seven groups on silicon. Between channels, a change in the insulator's conduction edge over the channel's valence edge was 0.68 eV off (root mean square), where 0.5 was allowed and predicting no change gives 0.70. A change of insulator was 0.69 eV off for electrons, against 0.64, and 0.87 for holes, against 0.92. Without silica, both were about twice as far off as predicting no change. Against internal photoemission, the conduction edges of insulators other than silica lay 0.5 eV too low on silicon, on average, and 0.5 eV too high on germanium. Barriers for holes were 0.7 eV too high on average, and Al₂O₃'s and HfO₂'s on silicon 0.9 to 2.3 eV too high. Nine of the alloy channels weren't compared, SiGe among them. The channel's gap, which the barrier for electrons subtracts, is unchecked, as are the density, the permittivity and the bonds.", "properties": {}}, "caveats": ["By our own rule, a cell is partly crystallised if its cations' strongest Bragg peak is over half a perfect crystal's. Glassy ones have 0.15 to 0.4 of it, and some lie between.", "The hybrid's gaps of these glasses can miss those of real films by about 2 eV either way. Silica's is 9.9 eV against a measured 8.9 (Afanas'ev and Stesmans, 2000)."], "quench_ps": 13.8, "partly_crystallised": false, "density_g_cm3": 6.567, "optical_permittivity_zz": 3.287, "gap_ev": {"r2scan": 4.978, "hse06": 6.066, "dielectric_dependent_pbe0": 7.304, "dielectric_dependent_pbe0_with_vibrations": 6.899}, "cations": {"Hf": {"anions_around": 6.083, "median_bond_angstrom": 2.089}, "Si": {"anions_around": 4.0, "median_bond_angstrom": 1.633}}, "largest_force_left_ev_angstrom": 0.036, "structure_from_learned_potential": {"lattice_angstrom": [[11.284, 0.0, 0.0], [0.0, 11.284, 0.0], [0.0, 0.0, 11.284]], "sites_fractional": [["O", 0.2673, 0.703, 0.9001], ["O", 0.9058, 0.1788, 0.8479], ["O", 0.6865, 0.1507, 0.0351], ["O", 0.709, 0.602, 0.6937], ["Si", 0.6555, 0.0326, 0.955], ["O", 0.3164, 0.032, 0.7086], ["O", 0.7265, 0.6805, 0.1835], ["O", 0.5715, 0.0979, 0.858], ["O", 0.8713, 0.5067, 0.8371], ["Si", 0.8635, 0.8736, 0.9081], ["Hf", 0.659, 0.4971, 0.8361], ["Hf", 0.2486, 0.1235, 0.0742], ["O", 0.32, 0.3156, 0.6449], ["O", 0.5044, 0.5784, 0.837], ["Hf", 0.886, 0.6369, 0.705], ["O", 0.9159, 0.9578, 0.3059], ["O", 0.1436, 0.9446, 0.3426], ["Hf", 0.379, 0.3698, 0.1805], ["Si", 0.0142, 0.0904, 0.8834], ["O", 0.9716, 0.9638, 0.9356], ["O", 0.7894, 0.3629, 0.2032], ["O", 0.8777, 0.6707, 0.5284], ["O", 0.3533, 0.5517, 0.1731], ["O", 0.4612, 0.7294, 0.0507], ["Hf", 0.1925, 0.1735, 0.6713], ["O", 0.8342, 0.8048, 0.0281], ["Hf", 0.0209, 0.5391, 0.4903], ["Hf", 0.0362, 0.0682, 0.4474], ["O", 0.2419, 0.7436, 0.2478], ["O", 0.7125, 0.0829, 0.2765], ["O", 0.9168, 0.449, 0.6055], ["O", 0.5902, 0.9573, 0.0594], ["O", 0.2598, 0.7822, 0.6873], ["O", 0.4245, 0.9039, 0.8643], ["Si", 0.1846, 0.8087, 0.3644], ["Hf", 0.6653, 0.5107, 0.5431], ["O", 0.4732, 0.1194, 0.368], ["Hf", 0.6483, 0.2493, 0.5701], ["Hf", 0.4901, 0.0042, 0.7153], ["Si", 0.8005, 0.4202, 0.334], ["Si", 0.3622, 0.341, 0.7813], ["O", 0.355, 0.3633, 0.3489], ["Hf", 0.4224, 0.8936, 0.0489], ["O", 0.7947, 0.1724, 0.6147], ["O", 0.4591, 0.4217, 0.0203], ["Si", 0.7868, 0.6723, 0.0574], ["Hf", 0.6396, 0.7015, 0.3326], ["Hf", 0.9028, 0.8245, 0.4291], ["Hf", 0.2155, 0.615, 0.7543], ["O", 0.2904, 0.4562, 0.8406], ["O", 0.7148, 0.5388, 0.3653], ["O", 0.9714, 0.372, 0.0018], ["O", 0.2879, 0.2351, 0.8487], ["O", 0.7023, 0.6174, 0.9582], ["O", 0.0963, 0.1656, 0.9785], ["O", 0.0633, 0.6218, 0.6684], ["O", 0.2157, 0.107, 0.5], ["O", 0.2426, 0.3142, 0.0782], ["O", 0.533, 0.2745, 0.1723], ["O", 0.6984, 0.357, 0.953], ["O", 0.8927, 0.7832, 0.8015], ["O", 0.0863, 0.3044, 0.7626], ["Hf", 0.3414, 0.442, 0.5013], ["Hf", 0.1462, 0.346, 0.923], ["O", 0.3451, 0.5776, 0.636], ["Si", 0.856, 0.0844, 0.2669], ["O", 0.7484, 0.9569, 0.8792], ["O", 0.5262, 0.406, 0.5411], ["O", 0.093, 0.5264, 0.9072], ["O", 0.53, 0.1317, 0.6094], ["O", 0.0732, 0.7273, 0.4106], ["O", 0.7066, 0.3743, 0.6873], ["O", 0.2407, 0.1361, 0.2442], ["O", 0.7373, 0.3445, 0.4408], ["O", 0.9238, 0.1708, 0.3617], ["O", 0.0286, 0.185, 0.5898], ["O", 0.5002, 0.8594, 0.6215], ["O", 0.304, 0.8436, 0.4458], ["O", 0.9338, 0.4661, 0.3564], ["O", 0.3392, 0.6062, 0.4094], ["Hf", 0.4009, 0.7332, 0.5564], ["Hf", 0.5423, 0.2649, 0.9744], ["O", 0.1657, 0.4497, 0.5034], ["O", 0.4231, 0.1338, 0.0449], ["O", 0.4091, 0.9665, 0.2136], ["O", 0.4759, 0.7311, 0.2808], ["Hf", 0.3199, 0.0367, 0.3655], ["O", 0.5011, 0.335, 0.8088], ["Hf", 0.9081, 0.2832, 0.6854], ["Hf", 0.2533, 0.9023, 0.8212], ["Si", 0.355, 0.6561, 0.2739], ["Hf", 0.5502, 0.0991, 0.2136], ["O", 0.1132, 0.0448, 0.7843], ["O", 0.2484, 0.9539, 0.003], ["O", 0.9629, 0.94, 0.539], ["O", 0.731, 0.8265, 0.402], ["Hf", 0.4003, 0.5917, 0.9707], ["O", 0.895, 0.1322, 0.1363], ["O", 0.9097, 0.5917, 0.0575], ["Si", 0.9572, 0.5096, 0.9526], ["Hf", 0.8278, 0.2738, 0.0601], ["O", 0.5597, 0.6494, 0.4988]]}, "structure_after_r2scan": {"lattice_angstrom": [[11.394, 0.291, 0.138], [0.291, 11.163, -0.147], [0.138, -0.147, 11.248]], "sites_fractional": [["O", 0.2702, 0.702, 0.9022], ["O", 0.9059, 0.1886, 0.869], ["O", 0.6886, 0.1469, 0.0224], ["O", 0.7157, 0.6117, 0.6974], ["Si", 0.6568, 0.0263, 0.9475], ["O", 0.3191, 0.0403, 0.7012], ["O", 0.729, 0.6999, 0.1962], ["O", 0.5684, 0.0878, 0.8531], ["O", 0.8773, 0.5057, 0.8424], ["Si", 0.8759, 0.8751, 0.9133], ["Hf", 0.6754, 0.515, 0.8474], ["Hf", 0.249, 0.1221, 0.0881], ["O", 0.3178, 0.3128, 0.6401], ["O", 0.5112, 0.5711, 0.8471], ["Hf", 0.8924, 0.6358, 0.7027], ["O", 0.8985, 0.9285, 0.28], ["O", 0.1298, 0.9443, 0.3386], ["Hf", 0.3842, 0.359, 0.1751], ["Si", 0.018, 0.0953, 0.8916], ["O", 0.9812, 0.9645, 0.9333], ["O", 0.7938, 0.3576, 0.2062], ["O", 0.8882, 0.6763, 0.5307], ["O", 0.3656, 0.5463, 0.175], ["O", 0.4581, 0.723, 0.056], ["Hf", 0.1873, 0.1825, 0.6684], ["O", 0.8399, 0.8217, 0.0391], ["Hf", 0.0263, 0.5365, 0.4848], ["Hf", 0.0313, 0.0792, 0.4503], ["O", 0.2445, 0.7403, 0.245], ["O", 0.7065, 0.072, 0.2622], ["O", 0.9184, 0.4563, 0.607], ["O", 0.583, 0.9577, 0.0498], ["O", 0.2508, 0.783, 0.6867], ["O", 0.426, 0.8984, 0.8487], ["Si", 0.1761, 0.8071, 0.3599], ["Hf", 0.6654, 0.5109, 0.5514], ["O", 0.4621, 0.1001, 0.358], ["Hf", 0.6561, 0.2496, 0.583], ["Hf", 0.491, 0.0029, 0.7026], ["Si", 0.8059, 0.4127, 0.3391], ["Si", 0.3606, 0.3335, 0.7769], ["O", 0.3694, 0.3562, 0.3463], ["Hf", 0.4214, 0.8872, 0.0303], ["O", 0.8027, 0.1778, 0.636], ["O", 0.4501, 0.411, 0.0115], ["Si", 0.7902, 0.6919, 0.0683], ["Hf", 0.639, 0.7052, 0.3472], ["Hf", 0.8972, 0.8279, 0.425], ["Hf", 0.2145, 0.6149, 0.7576], ["O", 0.2925, 0.4555, 0.8394], ["O", 0.7216, 0.5393, 0.3735], ["O", 0.9711, 0.3759, 0.0102], ["O", 0.2824, 0.2343, 0.8435], ["O", 0.7079, 0.6424, 0.9663], ["O", 0.101, 0.1653, 0.9855], ["O", 0.0694, 0.6126, 0.6665], ["O", 0.2109, 0.1049, 0.5003], ["O", 0.2352, 0.3164, 0.0865], ["O", 0.5472, 0.2761, 0.1764], ["O", 0.6969, 0.3633, 0.9544], ["O", 0.9118, 0.7738, 0.8139], ["O", 0.0788, 0.3096, 0.7711], ["Hf", 0.3481, 0.4371, 0.4994], ["Hf", 0.1488, 0.3466, 0.9318], ["O", 0.3442, 0.5755, 0.6368], ["Si", 0.8494, 0.0639, 0.2519], ["O", 0.758, 0.9518, 0.8731], ["O", 0.5319, 0.4027, 0.5504], ["O", 0.0934, 0.5292, 0.9168], ["O", 0.5502, 0.1204, 0.5976], ["O", 0.0712, 0.7235, 0.4047], ["O", 0.7123, 0.3845, 0.6983], ["O", 0.2162, 0.1417, 0.2572], ["O", 0.7437, 0.3417, 0.4499], ["O", 0.9105, 0.1501, 0.3509], ["O", 0.0252, 0.2032, 0.5874], ["O", 0.4882, 0.8588, 0.6045], ["O", 0.2892, 0.8433, 0.4439], ["O", 0.9384, 0.4521, 0.361], ["O", 0.3417, 0.6033, 0.409], ["Hf", 0.3885, 0.7314, 0.5529], ["Hf", 0.5486, 0.264, 0.9615], ["O", 0.1733, 0.4448, 0.4952], ["O", 0.4185, 0.1638, 0.0558], ["O", 0.3782, 0.9797, 0.1839], ["O", 0.4756, 0.7338, 0.2907], ["Hf", 0.308, 0.0309, 0.359], ["O", 0.4979, 0.3112, 0.7952], ["Hf", 0.9054, 0.2998, 0.6994], ["Hf", 0.2535, 0.9156, 0.8104], ["Si", 0.3613, 0.6553, 0.2748], ["Hf", 0.5468, 0.0997, 0.2051], ["O", 0.111, 0.0544, 0.78], ["O", 0.2515, 0.9613, 0.989], ["O", 0.9542, 0.951, 0.5288], ["O", 0.7244, 0.8266, 0.4251], ["Hf", 0.3948, 0.5868, 0.9743], ["O", 0.89, 0.1204, 0.1257], ["O", 0.9089, 0.6016, 0.0655], ["Si", 0.9583, 0.5131, 0.9607], ["Hf", 0.8296, 0.2686, 0.0531], ["O", 0.5542, 0.6448, 0.5052]]}, "run_times": ["r²SCAN and HSE06 on the channel's crystal in our DFT code (8 atoms): 44 s on 16 vCPUs (Intel Xeon).", "melt, quench and vibrations of the glass with PET-MAD, 6 runs (102 atoms): 1,969 to 2,621 s each on 4 vCPUs (AMD EPYC).", "r²SCAN relaxation of the glass in our DFT code, 6 runs (102 atoms): 174 to 953 s each on 16 vCPUs (AMD EPYC, Intel Xeon).", "levels of the glass in our DFT code, once with HSE06 and twice with dielectric-dependent PBE0, 6 runs (102 atoms): 341 to 704 s each on 16 vCPUs (AMD EPYC, Intel Xeon).", "melt and quench of the insulator on the channel with PET-MAD, 10 runs (233 atoms): 659 to 1,211 s each on 16 vCPUs (AMD EPYC, Intel Xeon).", "r²SCAN relaxation of the stack in our DFT code, 10 runs (233 atoms): 395 to 790 s each on 16 vCPUs (Intel Xeon)."]}